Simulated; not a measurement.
{"formula": "Au14InSb", "space_group": "Amm2", "property": "plasma frequency and Fermi velocity", "method": {"name": "r²SCAN", "program": "The DFT code and BoltzTraP2 26.3.1", "known_error": "In our tests on 28 metals, its plasma frequencies missed the measured ones by 13% in the median and were mostly too high, most of all in the magnets Fe and FeSn, at 1.7 and 2.6 times the measured."}, "notes": ["BoltzTraP2 interpolated the bands from 2184 irreducible k-points. The sums over the Fermi surface are at 300 K, without spin–orbit coupling. The plasma frequency is Drude's, unscreened. All electrons are taken to have one mean free path λ, which isn't calculated. Correlations that make electrons heavier are left out."], "structure": {"cell": {"a": 9.407, "b": 6.527, "c": 9.569}, "sites": [["Au", "2a", 0, 0, -0.0117], ["Au", "2a", 0, 0, 0.5], ["Au", "4c", 0.2405, 0, 0.6887], ["Au", "4c", 0.2538, 0, 0.1847], ["Au", "4d", 0, 0.2355, 0.2424], ["Au", "4e", 0.5, 0.2372, 0.7623], ["Au", "8f", 0.2429, 0.2495, 0.9357], ["In", "2b", 0.5, 0, 1.0134], ["Sb", "2b", 0.5, 0, 0.5031]], "relaxed_in": "r²SCAN", "starting_structure": "a calculated one from the Alexandria database"}, "values": {"plasma_frequency_eV": 5.35, "rms_fermi_velocity_1e5_m_per_s": 8.37, "resistivity_times_mean_free_path_1e-16_ohm_m2": 15.4, "lowest_plasma_frequency_eV": 4.7, "highest_plasma_frequency_eV": 5.77, "resistivity_times_mean_free_path_along_best_axis_1e-16_ohm_m2": 13.4, "resistivity_times_mean_free_path_along_worst_axis_1e-16_ohm_m2": 19.0}, "ground_state": {"method": "r²SCAN", "program": "dft", "energy_above_hull_meV_per_atom": 61, "magnetic_order": "none"}, "notes_on_the_results": {"notes": ["The plasma frequency is 5.77 eV along b, 5.52 along a and 4.70 along c, with a root mean square of 5.35. On their own k-mesh, these sums have 0.29 states per eV and atom at the Fermi level.", "The resistivity times λ is 13.4 × 10⁻¹⁶ Ω m² along b, 14.8 along a and 19.0 along c, with a harmonic mean of 15.4."]}, "run_times": {"this_property": ["r²SCAN single point with band energies, 13 runs (16 atoms, 144 k-points): from 34 s (bands at 55 k-points) to 3.6 min (bands at 546 k-points) on 16 vCPUs, summing to 29 min.", "BoltzTraP2, band interpolation and Boltzmann transport, 5 runs (16 atoms, 7 bands): from 8 s (55 irreducible k-points) to 35 s (2,184 irreducible k-points) on 4 vCPUs (AMD EPYC), summing to 76 s.", "Together these used 7.7 vCPU-hours."]}}